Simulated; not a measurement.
{"property": "binding energies and charge levels of a defect pair", "host": "germanium", "formula": "Ge", "space_group": "Fd-3m", "defect": "Si on a site of Ge next to Si on a site of Ge", "symbol": "Si_Ge–Si_Ge", "method": "The defects' values and the gaps are calculated by DFT, and not measured. The main ones are the hybrid HSE06's, with r²SCAN's beside them where those were obtained. The program is the DFT code, a plane-wave PAW code, at 420 eV, with one mean-value k-point in each supercell. In every functional the cell is held at r²SCAN's lattice, and the host's sites and the distances between them are r²SCAN's. At each charge r²SCAN relaxed many starts in the small cell (sites, bonds made or broken, spins and random moves), and the best of those in the main cell. HSE06 then relaxed the best few at the charges that might be stable, with further starts where a carrier might settle on one atom. In the main cell the lowest states' energies add r²SCAN's change from that k-point to a 2×2×2 mesh. Charged cells have Kumagai and Oba's correction (Phys. Rev. B 89, 195205), by our own code, with the static permittivity. Band edges are the perfect crystal's in the same functional, a hybrid's from a coarse mesh plus r²SCAN's change to a fine one, and they aren't shifted to the measured gap. As a check of the size, r²SCAN's lowest structures were relaxed again in the large cell. There is no spin–orbit coupling, dispersion term or vibrational energy. Each run's spin is collinear and fixed. Open shells with no net spin were tried only on dangling bonds in a covalent crystal, or where some moments had turned over by themselves. Holes on separate anions were mostly tried only with parallel spins, so their net spin is undecided.", "known_error": "Against 60 measured levels of pairs, most of them in Si and none a deep one in an oxide, this method's HSE06 missed by 0.09 eV on average and by at most 0.42, so close levels or spins may be in the wrong order, and 14 of the 60 came out metastable or at or beyond a band's edge. Against 18 measured binding energies HSE06 missed by 0.21 eV on average and by at most 0.74, nearly always binding too strongly. Other functionals' values weren't checked against measurements. Levels in wide-gap oxides and nitrides are probably less sure, since they move with the share of exact exchange. The large cell moved about 95% of r²SCAN's levels and bindings by 0.09 eV or less, though it tends to move a layered host's further. Searching 61 defects again, with three times the random moves, found a lower state in HSE06 for 5 of them, by 0.2 to 0.5 eV, and at 7 of 183 stable charges.", "definitions": "The two parts are nearest neighbours of their kinds of site, and an interstitial lies beside its partner or on an atom beside it. A binding energy is the separate parts' energy less the pair's, so it's positive where they attract. At a fixed charge the parts share it in the cheapest way that their counted states allow, which may leave a hole (h⁺) or an electron (e⁻) to the crystal. At a given Fermi level each has its own stable charge, and electrons come and go at that level. A neutral defect is the lowest of its neutral state and its charged ones with their carriers given to the crystal, at the band's edge or self-trapped. Each charge has the lowest sites, shape and spin that were found for it, so a level may join states on unlike sites. Levels are thermodynamic. Stable charges, structures and unlabelled values are HSE06's. A level at or just beyond an edge is of a localised state, and may lie inside the real gap, above all where HSE06's is too narrow. Another functional's values are for the same charges, from its own valence band, and may lie outside its own gap. They're left out where no such state was obtained in it, or its lowest isn't counted. A state isn't counted if a carrier has over 30% of its weight spread on the far half of the atoms, so shallow, hydrogen-like levels are missing, and such a donor or acceptor shows as charged across the gap. Nor is one in which the host breaks down at an extreme charge, by joining its anions with more holes than the parts bring or by further atoms leaving their sites, though most that have a milder charge's shape do count, as do most pairs with v_O at +2. Such states weren't searched in full. A state's energy is its cell's less the perfect cell's, with its electrons exchanged at the valence band's top and no reservoir for its atoms. Its nearest atoms are in Å from its middle. An atom's moment is the spin in its share of the cell, which can be a neighbour's dangling bond's. A small v is a vacancy.", "notes_with_values_in_HSE06_unless_they_name_another_method": [], "band_gap_eV": {"HSE06": 0.75, "r2SCAN": 0.35}, "binding_energies": {"at_fixed_charge": [{"reaction": "Si_Ge(0) + Si_Ge(0) → Si_Ge–Si_Ge(0)", "binding_eV": {"HSE06": 0.0, "r2SCAN": 0.0, "r2SCAN_in_the_large_cell": 0.0}}], "by_fermi_level_in_HSE06": [{"fermi_level": "the valence band's top", "reaction": "Si_Ge(0) + Si_Ge(0) → Si_Ge–Si_Ge(0)", "binding_eV": {"HSE06": 0.0}}, {"fermi_level": "mid-gap", "reaction": "Si_Ge(0) + Si_Ge(0) → Si_Ge–Si_Ge(0)", "binding_eV": {"HSE06": 0.0}}, {"fermi_level": "the conduction band's bottom", "reaction": "Si_Ge(0) + Si_Ge(0) → Si_Ge–Si_Ge(0)", "binding_eV": {"HSE06": 0.0}}], "between_neutral_defects_in_HSE06": {"binding_eV": {"HSE06": 0.0}, "with_their_carriers_in_the_crystal": []}, "further_apart_in_r2SCAN": {"charge": 0, "about": "Some pairings beyond nearest neighbours, on the nearest pair's kinds of site, each relaxed once at its spin, with no search. A negative energy means that it's bound more strongly.", "pairings": [{"sites_apart_Å": 4.01, "energy_above_the_nearest_pair_eV": {"r2SCAN": 0.01}}, {"sites_apart_Å": 4.71, "energy_above_the_nearest_pair_eV": {"r2SCAN": 0.0}}, {"sites_apart_Å": 5.68, "energy_above_the_nearest_pair_eV": {"r2SCAN": 0.0}}]}}, "stable_charges_in_HSE06": [0], "charge_transition_levels": [], "parts_alone": {"Si_Ge": {"stable_charges_in_HSE06": [0], "charge_transition_levels": []}}, "states": [{"method": "HSE06, with r²SCAN's change to the finer mesh in its energy", "charge": 0, "stable_for_fermi_levels_eV": [0.0, 0.75], "net_spin_μB": 0, "structure": "One Si lies on a 4-fold site of Ge, with 1 Si at 2.37 Å and 3 Ge at 2.42 Å. One Si lies on a 4-fold site of Ge, with 1 Si at 2.37 Å and 3 Ge at 2.42 Å. Those two atoms are 2.37 Å apart.", "energy_eV": {"HSE06": 7319.207}, "of_which_Kumagai_Oba_correction_eV": 0, "nearest_atoms": ["Si 0.69 -0.68 0.68", "Si -0.69 0.68 -0.68", "Ge 2.09 0.69 2.10", "Ge -2.09 -0.69 -2.10", "Ge -2.09 2.10 0.69", "Ge 2.09 -2.10 -0.69", "Ge 0.69 2.10 -2.10", "Ge -0.69 -2.10 2.10"]}], "search": {"charges_tried": [-2, -1, 0, 1, 2], "r2SCAN_relaxations_in_the_small_cell": 168, "r2SCAN_relaxations_in_the_main_cell": 5, "HSE06_relaxations": 1}, "host_crystal": {"lattice": "relaxed in r²SCAN", "primitive_cell_Å": ["0.0000 2.8377 -2.8377", "-2.8373 -2.8377 0.0000", "0.0000 2.8377 2.8377"], "atoms_Å": ["Ge -2.1280 0.7094 -2.1283", "Ge -0.7093 2.1283 2.1283"], "static_permittivity_in_r2SCAN_xx_yy_zz": [17.6, 17.6, 17.6], "supercells": {"small": {"atoms": 64, "nearest_image_Å": 11.3}, "main": {"atoms": 216, "nearest_image_Å": 17.0, "matrix": [[3, 6, 3], [3, 0, 3], [3, 0, -3]], "k_point": [0.23, -0.23, -0.25]}, "large": {"atoms": 440, "nearest_image_Å": 23.7}}}, "run_times": ["search of many r²SCAN relaxations, four at a time, in the small cell, 6 runs (64 atoms): 563 to 2,211 s each on 16 vCPUs (AMD EPYC).", "r²SCAN relaxation, in the main cell: 79 s on 32 vCPUs (AMD EPYC).", "r²SCAN relaxation, in the main cell, 8 runs: 6 to 9 s each on one H100.", "HSE06 band edges, in the primitive cell (2 atoms): 10 s on 32 vCPUs (AMD EPYC).", "r²SCAN band edges, in the primitive cell, 2 runs (2 atoms): 6 to 20 s each on 32 vCPUs (AMD EPYC).", "HSE06 relaxation, in the main cell, 2 runs: 16 to 18 s each on one H100.", "r²SCAN single point, in the main cell on 2×2×2 k-points: 239 s on 32 vCPUs (AMD EPYC).", "r²SCAN single point, in the main cell on 2×2×2 k-points, 5 runs: 11 s each on one H100.", "r²SCAN single point, in the main cell: 5 s on one H100.", "r²SCAN relaxation, in the large cell, 2 runs: 14 to 17 s each on one H100."]}